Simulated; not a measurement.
{"formula": "Ba4Re2O9(BO3)", "space_group": "Cm", "property": "electric field gradients and quadrupole couplings", "method": {"name": "r²SCAN", "program": "dft", "known_error": "In our tests on 74 crystals, none a known magnet or with a U, 83 quadrupole couplings lay typically 10% from the measured ones, but small ones can be far off, and in four salts with nearly degenerate d orbitals Fe's Mössbauer splittings were mostly 1.6 to 3 times too large."}, "notes": ["The gradients are for atoms at rest. Vzz is the tensor's principal value of largest size. A coupling is the size of eQVzz/h, for the isotope's tabulated quadrupole moment Q (Stone, IAEA, INDC(NDS)-0833, 2021). A site's number counts its element's sites in the structure's order. The gradients are calculated with harder PAW data than usual, which can change the gradients at elements other than Re by about a tenth.", "Spin–orbit coupling is left out, which can move the gradients at and beside Re. In our tests it moved some heavy elements' by next to nothing, and Bi's in Bi₂Se₃ by over half.", "The gradients are those of the magnetic state, whose order, uneven filling of the orbitals or slight distortion can give a site a gradient or an asymmetry that the structure's symmetry forbids. Where it makes a site's atoms differ, the largest is given. An NQR line leaves out the hyperfine field of that order, which would split it.", "The remaining notes are on the crystal's structure and ground state.", "The magnetic orders were compared without spin–orbit coupling, which is strong on Re, and can change which is lowest.", "r²SCAN can choose the wrong magnetic order, or give one to a crystal that really has none."], "caution": "Some of these results are doubtful; see the notes after them.", "structure": {"cell": {"a": 10.413, "b": 5.721, "c": 9.966, "beta": 112.6}, "sites": [["Ba", "2a", 0, 0, 0], ["Ba", "2a", 0.1837, 0, 0.4861], ["Ba", "2a", 0.428, 0, 0.2567], ["Ba", "2a", 0.6223, 0, 0.7536], ["Re", "2a", 0.7196, 0, 0.1483], ["Re", "2a", 0.8945, 0, 0.6073], ["B", "2a", 0.3802, 0, 0.8341], ["O", "2a", 0.055, 0, 0.7608], ["O", "2a", 0.4675, 0, 0.979], ["O", "2a", 0.7058, 0, 0.5316], ["O", "2a", 0.8987, 0, 0.257], ["O", "4b", 0.1494, 0.2748, 0.2353], ["O", "4b", 0.2234, 0.2765, 0.0196], ["O", "4b", 0.3417, 0.2089, 0.7557], ["O", "4b", 0.4303, 0.2527, 0.5122]], "relaxed_in": "r²SCAN", "starting_structure": "a guess, made by putting other elements into another crystal's structure, and relaxing or resizing it with learned potentials"}, "values": {"sites": {"Ba1": {"Vzz_1e21_V_per_m2": 10.6, "asymmetry": 0.34, "isotope": "137Ba", "quadrupole_coupling_size_MHz": 60.4, "highest_NQR_line_MHz": 30.8}, "Ba2": {"Vzz_1e21_V_per_m2": 6.85, "asymmetry": 0.68, "isotope": "137Ba", "quadrupole_coupling_size_MHz": 39.1, "highest_NQR_line_MHz": 21.0}, "Ba3": {"Vzz_1e21_V_per_m2": 2.85, "asymmetry": 0.68, "isotope": "137Ba", "quadrupole_coupling_size_MHz": 16.3, "highest_NQR_line_MHz": 8.72}, "Ba4": {"Vzz_1e21_V_per_m2": -6.73, "asymmetry": 0.86, "isotope": "137Ba", "quadrupole_coupling_size_MHz": 38.4, "highest_NQR_line_MHz": 21.5}, "Re1": {"Vzz_1e21_V_per_m2": 60.5, "asymmetry": 0.02, "Vzz_axis": "towards a neighbouring O", "isotope": "187Re", "quadrupole_coupling_size_MHz": 2837, "highest_NQR_line_MHz": 851}, "Re2": {"Vzz_1e21_V_per_m2": -39.1, "asymmetry": 0.13, "Vzz_axis": "towards a neighbouring O", "isotope": "187Re", "quadrupole_coupling_size_MHz": 1834, "highest_NQR_line_MHz": 548}, "B": {"Vzz_1e21_V_per_m2": 2.97, "asymmetry": 0.14, "isotope": "11B", "quadrupole_coupling_size_MHz": 2.91, "highest_NQR_line_MHz": 1.46}, "O1": {"Vzz_1e21_V_per_m2": -4.34, "asymmetry": 0.49, "isotope": "17O", "quadrupole_coupling_size_MHz": 2.68, "highest_NQR_line_MHz": 0.772}, "O2": {"Vzz_1e21_V_per_m2": -7.31, "asymmetry": 0.81, "isotope": "17O", "quadrupole_coupling_size_MHz": 4.52, "highest_NQR_line_MHz": 1.23}, "O3": {"Vzz_1e21_V_per_m2": -5.16, "asymmetry": 0.46, "isotope": "17O", "quadrupole_coupling_size_MHz": 3.2, "highest_NQR_line_MHz": 0.923}, "O4": {"Vzz_1e21_V_per_m2": 4.11, "asymmetry": 0.33, "isotope": "17O", "quadrupole_coupling_size_MHz": 2.54, "highest_NQR_line_MHz": 0.748}, "O5": {"Vzz_1e21_V_per_m2": 5.19, "asymmetry": 0.4, "isotope": "17O", "quadrupole_coupling_size_MHz": 3.21, "highest_NQR_line_MHz": 0.936}, "O6": {"Vzz_1e21_V_per_m2": 4.58, "asymmetry": 0.21, "isotope": "17O", "quadrupole_coupling_size_MHz": 2.84, "highest_NQR_line_MHz": 0.844}, "O7": {"Vzz_1e21_V_per_m2": 6.8, "asymmetry": 0.99, "isotope": "17O", "quadrupole_coupling_size_MHz": 4.21, "highest_NQR_line_MHz": 1.12}, "O8": {"Vzz_1e21_V_per_m2": 5.37, "asymmetry": 0.98, "isotope": "17O", "quadrupole_coupling_size_MHz": 3.32, "highest_NQR_line_MHz": 0.882}}}, "ground_state": {"method": "r²SCAN", "program": "dft", "energy_above_hull_meV_per_atom": 0, "magnetic_order": "antiferromagnetic"}, "notes_on_the_results": {"notes": ["By Löwdin's projections, Re1's d orbitals hold 4.55 electrons, and dxy + dx²−y² − (dxz + dyz)/2 − dz² is −0.01, with z along the axis of Vzz; Re2's d orbitals hold 4.72 electrons, and dxy + dx²−y² − (dxz + dyz)/2 − dz² is +0.40, with z along the axis of Vzz. These counts move charge from anions to cations, so they compare only between sites with like neighbours, and to about 0.03 electron. A positive imbalance makes Vzz more positive, but uneven p orbitals, which aren't counted, often outweigh it.", "Where the asymmetry is near 1, Vzz's sign and axis say little.", "The remaining notes are on the crystal's structure and ground state.", "Without a U, the gap in r²SCAN of a compound with moments on an open d shell can be several times too narrow."]}, "run_times": {"this_property": ["r²SCAN single point with electric field gradients (38 atoms, 96 k-points, spin-polarised, 800 eV cutoff): 8.8 min on 16 vCPUs (Intel Xeon).", "r²SCAN single point (38 atoms, 96 k-points, spin-polarised): 3.4 min on 16 vCPUs (AMD EPYC).", "Together these used 3.2 vCPU-hours."]}}